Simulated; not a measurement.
{"formula": "Ti3Cu3Ga2", "space_group": "Pmmm", "property": "Bader charges", "method": {"name": "r²SCAN, with Bader's analysis of the density", "program": "our DFT code", "known_error": "In our tests on over 100 crystals, our DFT code's and VASP's mean charges of an element differed by 0.01 e in the median, and by about 0.3 e at most, in perchlorates, where our DFT code's match a calculation with all the electrons."}, "notes": ["Sites are numbered by element in the order of the structure's list, and are given only where an element's atoms differ by 0.05 e or more.", "A Bader charge is not an oxidation state: in a salt it's usually smaller, and in an alloy it also counts how the atoms share the space.", "Our own script averages the atoms' charges, and gives any maximum of the density on a bond between two like atoms of a non-metal or metalloid to those atoms.", "Electrons between the atoms, as in an electride, count as an atom's unless the density has a maximum there.", "The remaining notes are on the crystal's structure and ground state.", "r²SCAN can give a metal moments that are too large, or that the real one lacks, and can choose the wrong order."], "caution": "The crystal's structure or ground state is in some doubt; see the notes after the results.", "structure": {"cell": {"a": 3.97, "b": 4.034, "c": 7.123}, "sites": [["Ti", "1a", 0, 0, 0], ["Ti", "1c", 0, 0, 0.5], ["Ti", "1f", 0.5, 0.5, 0], ["Cu", "1h", 0.5, 0.5, 0.5], ["Cu", "2r", 0, 0.5, 0.2649], ["Ga", "2s", 0.5, 0, 0.2622]], "relaxed_in": "r²SCAN", "starting_structure": "a calculated one from the Alexandria database"}, "values": {"mean_charges_e": {"Ti": 1.16, "Cu": -0.65, "Ga": -0.77}, "charges_of_unlike_sites_e": {"Ti1": 1.11, "Ti2": 1.3, "Ti3": 1.06, "Cu1": -0.35, "Cu2": -0.79}, "mean_basin_volumes_Å3": {"Ti": 11.2, "Cu": 15.1, "Ga": 17.6}}, "ground_state": {"method": "r²SCAN", "program": "our DFT code", "energy_above_hull_meV_per_atom": 80, "magnetic_order": "ferromagnetic", "kind_of_order_is_decided_in_this_method": false}, "notes_on_the_results": {"notes": ["The remaining notes are on the crystal's structure and ground state.", "The magnetic order is undecided, since the lowest states are too close to rank with confidence."]}, "run_times": {"this_property": ["Our DFT code, r²SCAN single point with Bader charges (8 atoms, 960 k-points, spin-polarised): 66 s on 16 vCPUs (AMD EPYC)."]}}